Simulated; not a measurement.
{"material": "WGe₂ on AlN(10-10)", "family": "contacts to nitride semiconductors", "design": {"semiconductor": "AlN", "face": "(10-10)", "contact": "WGe2"}, "name": "WGe₂ on AlN(10-10)", "semiconductor": "AlN", "semiconductor_face": "(10-10)", "contact": "WGe2", "contact_structure": "MoSi₂ type", "contact_space_group": "I4/mmm", "spin": "none, so any magnetic order is left out", "terminating_element": null, "segregated_element": null, "method": "Periodic cells of alternating semiconductor and contact, each with two interfaces and its own orientation of the contact, which takes the strain. The learned potential PET-MAD chose each cell's endings and arrangement. Our DFT code then relaxed all but the semiconductor's middle in r²SCAN (PAW, 480 eV). A barrier joins r²SCAN's Fermi level to the bulk's HSE06 band edges through the electrostatic potential in that middle, with spin–orbit coupling in the valence edge. It and the interface energy are means of the cell's two interfaces. The interface energy is against the bulk semiconductor and the strained contact, whose strain energy is the learned potential's, at the chemical potentials given, which are in the middle of any range that is left free, and against the pure element for any added atoms. That with no reservoir has each cell at the potentials that favour it least, of those that the two crystals allow. A relaxation has settled once its forces are under 0.12 eV/Å and the next step promises under 0.03 eV, or once they are under 0.35 eV/Å and two steps have gained under 0.03 eV.", "check_against_measurements": {"summary": "This method failed its comparison with measurements on such contacts. Against published electron barriers of 13 contacts on GaN and AlN, it was 1.16 eV off (root mean square), though studies of n-type and p-type layers differ by more than that among themselves. Within one study, the difference between two contacts was 1.00 eV off, which is worse than the 0.42 eV of predicting none. AlGaN₂, BN, most compounds and interface energies are unchecked. That comparison came before the search was made to favour stoichiometric faces, and a rerun of most of its cases was still worse than predicting none. The calculated gaps of GaN and AlN are 3.15 and 5.61 eV, against a measured 3.43 (Liu et al., MRS Proceedings) and 6.02 (Physical Review B 82, 075208, 2010). So these values are this method's, and aren't known to be a real contact's.", "properties": {}}, "notes": ["every interface is clean and at 0 K; the search lets the outer 3 to 4 Å of each crystal mix, which for a reactive metal can take up most or all of the contact, as that may be only 11 Å thick", "the search is short and can miss the lowest arrangement, and the barriers have no image lowering or band bending", "the k-mesh is shifted to leave out the zone's centre, so states at a band's very edge aren't sampled; a negative barrier means that the Fermi level lies in the band, and its size is rough", "VASP supplied the band edges' small steps from the k-mesh to the true extrema, and the spin–orbit shift", "in choosing the cells, any more or less N than a stoichiometric face has was priced at whichever end of the semiconductor's range of chemical potentials favours it least"], "electron_barrier_eV": 2.27, "hole_barrier_eV": 3.34, "hse06_band_gap_eV": 5.61, "interface_energy_J_per_m2": 2.34, "interface_energy_with_no_reservoir_J_per_m2": 2.34, "values_are": "means over the cells", "cells_without_a_result": 0, "barrier_standard_error_eV": 0.14, "barrier_standard_error_is": "from the 0.27 eV by which such a contact's cells usually scatter", "chemical_potentials_against_the_elements_eV": {"Al": -1.63, "N": -1.63, "W": 0.13, "Ge": 0.13}, "cells": [{"contact_face": "(103)", "contact_strains_percent": [-0.2, -3.7], "area_angstrom2": 61.8, "formula": "Al72Ge40N72W19", "electron_barrier_eV": 2.18, "hole_barrier_eV": 3.43, "interface_energy_J_per_m2": 2.63, "k_mesh": [4, 4, 1], "largest_force_eV_per_angstrom": 0.083, "relaxation_settled": true, "thickest_mixed_layer_angstrom": 0.0, "contact_atoms": 59, "contact_atoms_over_3.6_angstrom_from_the_semiconductors": 45, "structure_from_the_learned_potential": {"lattice_angstrom": [[6.212, 4.974, 0.0], [-6.212, 4.974, 0.0], [-0.803, 0.781, 39.356]], "species": ["Ge", "W", "Ge", "W", "Ge", "Ge", "Ge", "W", "Ge", "Ge", "W", "Ge", "Ge", "W", "Ge", "Ge", "N", "Al", "N", "N", "N", "Al", "Al", "Al", "Al", "N", "Al", "N", "Al", "Al", "N", "N", "N", "N", "N", "Al", "N", "Al", "Al", "Al", "N", "N", "N", "Al", "Al", "Al", "N", "Al", "Al", "N", "Al", "N", "Al", "N", "Al", "N", "Al", "N", "Al", "N", "Al", "N", "Al", "N", "Al", "N", "Al", "N", "Al", "N", "Al", "N", "Al", "N", "Al", "N", "Al", "N", "Al", "N", "Al", "N", "Al", "N", "Al", "N", "Al", "N", "Al", "N", "Al", "N", "Al", "N", "Al", "N", "Al", "N", "Al", "N", "Al", "N", "Al", "N", "Al", "N", "Al", "N", "Al", "N", "Al", "N", "Al", "N", "Al", "N", "Al", "N", "Al", "N", "Al", "N", "Al", "N", "Al", "N", "Al", "N", "Al", "Al", "N", "Al", "Al", "N", "N", "N", "Al", "Al", "Al", "N", "Al", "N", "N", "N", "N", "N", "Al", "Al", "Al", "N", "N", "Al", "Al", "Al", "Al", "N", "N", "Al", "N", "N", "Ge", "Ge", "Ge", "W", "Ge", "W", "Ge", "Ge", "W", "W", "Ge", "Ge", "Ge", "Ge", "Ge", "W", "Ge", "Ge", "Ge", "W", "W", "W", "Ge", "Ge", "Ge", "Ge", "Ge", "Ge", "W", "W", "W", "Ge", "Ge", "Ge", "Ge", "Ge", "Ge", "W", "W", "W", "Ge", "Ge", "Ge"], "cartesian_positions_angstrom": [[0.549, 7.264, -15.546], [2.536, 5.546, -15.529], [4.588, 3.883, -15.473], [-3.664, 3.878, -15.482], [0.487, 0.505, -15.39], [-1.618, 5.486, -15.349], [-1.608, 2.271, -15.328], [2.557, 2.177, -15.422], [0.619, 3.808, -15.157], [0.206, 5.836, -13.555], [0.044, 8.668, -13.414], [4.152, 5.586, -13.305], [-4.036, 5.557, -13.317], [0.058, 2.081, -13.282], [-2.474, 7.87, -13.14], [2.488, 7.759, -13.118], [-0.0, 3.002, -11.389], [0.01, 4.918, -11.225], [3.133, 3.078, -11.235], [-0.012, 8.168, -11.22], [-3.147, 3.108, -11.223], [-0.004, 0.084, -11.116], [-3.125, 4.986, -11.106], [3.127, 4.963, -11.104], [-1.575, 2.486, -10.369], [-1.518, 5.56, -10.351], [1.564, 2.481, -10.359], [1.534, 5.562, -10.347], [-1.508, 7.478, -10.33], [1.5, 7.487, -10.332], [4.65, 5.594, -10.237], [-4.66, 5.594, -10.23], [-1.551, 3.092, -8.579], [1.549, 3.095, -8.576], [-1.551, 8.043, -8.536], [-1.546, 4.983, -8.505], [1.546, 8.042, -8.534], [1.548, 4.986, -8.502], [4.662, 4.971, -8.459], [-4.663, 4.969, -8.458], [-0.001, 5.571, -7.627], [3.097, 5.571, -7.621], [-3.097, 5.57, -7.623], [-0.002, 2.501, -7.639], [3.11, 7.47, -7.632], [-3.112, 7.469, -7.631], [-0.002, 0.601, -7.6], [-0.002, 7.466, -7.61], [0.0, 4.984, -5.817], [-0.0, 3.088, -5.85], [-3.102, 4.986, -5.816], [-3.104, 3.088, -5.846], [3.103, 4.986, -5.815], [3.103, 3.087, -5.846], [0.0, 0.014, -5.805], [-0.001, 8.062, -5.835], [-1.553, 2.501, -4.931], [4.659, 5.576, -4.931], [1.553, 7.475, -4.931], [1.553, 5.576, -4.931], [1.553, 2.501, -4.931], [-4.659, 5.576, -4.931], [-1.553, 7.475, -4.931], [-1.553, 5.576, -4.931], [1.553, 4.988, -3.138], [1.553, 3.089, -3.138], [-1.553, 4.988, -3.138], [-1.553, 3.089, -3.138], [4.659, 4.988, -3.138], [-1.553, 8.062, -3.138], [-4.659, 4.988, -3.138], [1.553, 8.062, -3.138], [0.0, 2.501, -2.242], [0.0, 0.602, -2.242], [-3.106, 2.501, -2.242], [3.106, 5.576, -2.242], [3.106, 2.501, -2.242], [-3.106, 5.576, -2.242], [0.0, 7.475, -2.242], [0.0, 5.576, -2.242], [3.106, 4.988, -0.448], [3.106, 3.089, -0.448], [0.0, 4.988, -0.448], [0.0, 3.089, -0.448], [0.0, 0.014, -0.448], [0.0, 8.062, -0.448], [-3.106, 4.988, -0.448], [-3.106, 3.089, -0.448], [1.553, 2.501, 0.448], [-4.659, 5.576, 0.448], [-1.553, 2.501, 0.448], [4.659, 5.576, 0.448], [-1.553, 7.475, 0.448], [-1.553, 5.576, 0.448], [1.553, 7.475, 0.448], [1.553, 5.576, 0.448], [4.659, 4.988, 2.242], [-1.553, 8.062, 2.242], [1.553, 4.988, 2.242], [1.553, 3.089, 2.242], [-4.659, 4.988, 2.242], [1.553, 8.062, 2.242], [-1.553, 4.988, 2.242], [-1.553, 3.089, 2.242], [3.106, 2.501, 3.138], [-3.106, 5.576, 3.138], [0.0, 2.501, 3.138], [0.0, 0.602, 3.138], [0.0, 7.475, 3.138], [0.0, 5.576, 3.138], [-3.106, 2.501, 3.138], [3.106, 5.576, 3.138], [0.0, 0.014, 4.931], [0.0, 8.062, 4.931], [3.106, 4.988, 4.931], [3.106, 3.089, 4.931], [-3.106, 4.988, 4.931], [-3.106, 3.089, 4.931], [0.0, 4.988, 4.931], [0.0, 3.089, 4.931], [-1.555, 7.474, 5.816], [-1.552, 5.575, 5.846], [1.552, 2.501, 5.818], [-4.66, 5.578, 5.841], [1.553, 7.472, 5.806], [1.551, 5.574, 5.841], [-1.549, 2.501, 5.817], [4.659, 5.575, 5.845], [-4.662, 4.99, 7.625], [1.549, 4.982, 7.625], [1.555, 8.062, 7.599], [4.665, 4.986, 7.632], [-1.549, 4.985, 7.635], [-1.556, 8.059, 7.621], [-1.542, 3.087, 7.621], [1.551, 3.09, 7.625], [0.008, 7.449, 8.461], [3.106, 7.46, 8.46], [-3.112, 7.475, 8.494], [-3.11, 5.583, 8.543], [0.006, 2.512, 8.512], [3.101, 5.562, 8.54], [0.004, 0.617, 8.562], [0.004, 5.55, 8.574], [0.012, 8.076, 10.223], [-3.08, 3.098, 10.24], [-3.1, 4.973, 10.317], [0.016, 9.938, 10.341], [3.051, 4.998, 10.334], [3.068, 3.09, 10.33], [0.026, 3.082, 10.367], [0.038, 5.008, 10.408], [-1.532, 7.515, 11.086], [-1.563, 2.454, 11.124], [1.562, 7.569, 11.131], [-1.56, 5.631, 11.213], [4.653, 5.529, 11.211], [1.559, 2.394, 11.205], [1.566, 5.695, 11.286], [-4.647, 5.475, 11.331], [4.151, 5.195, 13.112], [-1.982, 5.525, 13.134], [-0.457, 7.935, 13.325], [-4.432, 4.503, 13.315], [-2.331, 2.919, 13.403], [1.733, 6.226, 13.438], [1.614, 3.393, 13.53], [1.035, 1.32, 14.972], [5.386, 4.602, 15.424], [-0.842, 6.32, 15.439], [1.243, 7.937, 15.405], [3.316, 2.958, 15.404], [1.14, 4.758, 15.499], [3.365, 6.305, 15.493], [-2.932, 4.663, 15.511], [-0.822, 3.022, 15.593], [-1.206, 1.332, 17.549], [-1.218, 4.64, 17.573], [-1.222, 7.976, 17.508], [-3.257, 6.309, 17.59], [2.932, 4.643, 17.573], [-3.291, 2.988, 17.603], [0.868, 6.323, 17.616], [-5.317, 4.688, 17.525], [0.908, 2.946, 17.542], [2.529, 6.3, 19.671], [-3.688, 4.648, 19.674], [2.511, 2.992, 19.666], [0.469, 1.33, 19.696], [0.467, 4.644, 19.69], [0.464, 7.968, 19.683], [-1.596, 6.31, 19.706], [4.617, 4.641, 19.705], [-1.577, 2.988, 19.722], [0.043, 6.274, 21.799], [0.075, 9.648, 21.751], [0.039, 3.006, 21.842], [4.22, 6.303, 21.797], [-2.0, 4.652, 21.82], [-2.002, 7.961, 21.799], [-4.038, 6.323, 21.853], [2.141, 4.649, 21.833], [2.175, 7.948, 21.83]]}, "structure_relaxed_in_r2scan": {"lattice_angstrom": [[6.212, 4.974, 0.0], [-6.212, 4.974, 0.0], [-0.676, 0.781, 39.377]], "species": ["Ge", "W", "Ge", "W", "Ge", "Ge", "Ge", "W", "Ge", "Ge", "W", "Ge", "Ge", "W", "Ge", "Ge", "N", "Al", "N", "N", "N", "Al", "Al", "Al", "Al", "N", "Al", "N", "Al", "Al", "N", "N", "N", "N", "N", "Al", "N", "Al", "Al", "Al", "N", "N", "N", "Al", "Al", "Al", "N", "Al", "Al", "N", "Al", "N", "Al", "N", "Al", "N", "Al", "N", "Al", "N", "Al", "N", "Al", "N", "Al", "N", "Al", "N", "Al", "N", "Al", "N", "Al", "N", "Al", "N", "Al", "N", "Al", "N", "Al", "N", "Al", "N", "Al", "N", "Al", "N", "Al", "N", "Al", "N", "Al", "N", "Al", "N", "Al", "N", "Al", "N", "Al", "N", "Al", "N", "Al", "N", "Al", "N", "Al", "N", "Al", "N", "Al", "N", "Al", "N", "Al", "N", "Al", "N", "Al", "N", "Al", "N", "Al", "N", "Al", "N", "Al", "Al", "N", "Al", "Al", "N", "N", "N", "Al", "Al", "Al", "N", "Al", "N", "N", "N", "N", "N", "Al", "Al", "Al", "N", "N", "Al", "Al", "Al", "Al", "N", "N", "Al", "N", "N", "Ge", "Ge", "Ge", "W", "Ge", "W", "Ge", "Ge", "W", "W", "Ge", "Ge", "Ge", "Ge", "Ge", "W", "Ge", "Ge", "Ge", "W", "W", "W", "Ge", "Ge", "Ge", "Ge", "Ge", "Ge", "W", "W", "W", "Ge", "Ge", "Ge", "Ge", "Ge", "Ge", "W", "W", "W", "Ge", "Ge", "Ge"], "cartesian_positions_angstrom": [[0.493, 7.263, -15.556], [2.474, 5.54, -15.571], [4.523, 3.869, -15.478], [-3.738, 3.89, -15.477], [0.39, 0.516, -15.397], [-1.669, 5.472, -15.348], [-1.705, 2.274, -15.321], [2.504, 2.182, -15.383], [0.521, 3.779, -15.278], [0.378, 5.792, -13.601], [0.02, 8.651, -13.39], [4.053, 5.598, -13.323], [-4.07, 5.558, -13.333], [0.02, 2.113, -13.29], [-2.47, 7.807, -13.15], [2.515, 7.787, -13.107], [-0.003, 2.991, -11.381], [0.019, 4.93, -11.287], [3.133, 3.09, -11.204], [-0.009, 8.194, -11.162], [-3.141, 3.154, -11.182], [0.007, 0.092, -11.1], [-3.128, 5.024, -11.13], [3.151, 4.974, -11.129], [-1.58, 2.502, -10.371], [-1.503, 5.571, -10.36], [1.569, 2.497, -10.362], [1.54, 5.569, -10.352], [-1.508, 7.487, -10.34], [1.509, 7.498, -10.343], [4.656, 5.614, -10.216], [-4.652, 5.617, -10.214], [-1.544, 3.103, -8.561], [1.547, 3.106, -8.559], [-1.552, 8.05, -8.521], [-1.539, 4.993, -8.532], [1.551, 8.048, -8.519], [1.55, 4.998, -8.526], [4.666, 4.977, -8.47], [-4.66, 4.974, -8.471], [0.002, 5.576, -7.627], [3.1, 5.576, -7.616], [-3.092, 5.574, -7.622], [0.001, 2.506, -7.642], [3.116, 7.475, -7.638], [-3.113, 7.475, -7.638], [0.003, 0.605, -7.591], [0.0, 7.47, -7.618], [0.0, 4.987, -5.83], [-0.0, 3.09, -5.84], [-3.101, 4.988, -5.826], [-3.103, 3.088, -5.838], [3.102, 4.987, -5.824], [3.103, 3.087, -5.838], [0.0, 0.013, -5.811], [-0.0, 8.061, -5.826], [-1.553, 2.501, -4.931], [4.659, 5.576, -4.931], [1.553, 7.475, -4.931], [1.553, 5.576, -4.931], [1.553, 2.501, -4.931], [-4.659, 5.576, -4.931], [-1.553, 7.475, -4.931], [-1.553, 5.576, -4.931], [1.553, 4.988, -3.138], [1.553, 3.089, -3.138], [-1.553, 4.988, -3.138], [-1.553, 3.089, -3.138], [4.659, 4.988, -3.138], [-1.553, 8.062, -3.138], [-4.659, 4.988, -3.138], [1.553, 8.062, -3.138], [0.0, 2.501, -2.242], [0.0, 0.602, -2.242], [-3.106, 2.501, -2.242], [3.106, 5.576, -2.242], [3.106, 2.501, -2.242], [-3.106, 5.576, -2.242], [0.0, 7.475, -2.242], [0.0, 5.576, -2.242], [3.106, 4.988, -0.448], [3.106, 3.089, -0.448], [0.0, 4.988, -0.448], [0.0, 3.089, -0.448], [0.0, 0.014, -0.448], [0.0, 8.062, -0.448], [-3.106, 4.988, -0.448], [-3.106, 3.089, -0.448], [1.553, 2.501, 0.448], [-4.659, 5.576, 0.448], [-1.553, 2.501, 0.448], [4.659, 5.576, 0.448], [-1.553, 7.475, 0.448], [-1.553, 5.576, 0.448], [1.553, 7.475, 0.448], [1.553, 5.576, 0.448], [4.659, 4.988, 2.242], [-1.553, 8.062, 2.242], [1.553, 4.988, 2.242], [1.553, 3.089, 2.242], [-4.659, 4.988, 2.242], [1.553, 8.062, 2.242], [-1.553, 4.988, 2.242], [-1.553, 3.089, 2.242], [3.106, 2.501, 3.138], [-3.106, 5.576, 3.138], [0.0, 2.501, 3.138], [0.0, 0.602, 3.138], [0.0, 7.475, 3.138], [0.0, 5.576, 3.138], [-3.106, 2.501, 3.138], [3.106, 5.576, 3.138], [0.0, 0.014, 4.931], [0.0, 8.062, 4.931], [3.106, 4.988, 4.931], [3.106, 3.089, 4.931], [-3.106, 4.988, 4.931], [-3.106, 3.089, 4.931], [0.0, 4.988, 4.931], [0.0, 3.089, 4.931], [-1.557, 7.475, 5.826], [-1.551, 5.576, 5.839], [1.551, 2.502, 5.828], [-4.66, 5.578, 5.831], [1.553, 7.472, 5.812], [1.551, 5.574, 5.835], [-1.549, 2.501, 5.826], [4.658, 5.575, 5.838], [-4.666, 4.995, 7.628], [1.544, 4.984, 7.633], [1.549, 8.065, 7.591], [4.659, 4.991, 7.64], [-1.553, 4.989, 7.64], [-1.563, 8.062, 7.62], [-1.547, 3.09, 7.618], [1.547, 3.092, 7.624], [0.004, 7.454, 8.47], [3.099, 7.464, 8.471], [-3.12, 7.485, 8.52], [-3.113, 5.593, 8.527], [0.003, 2.519, 8.532], [3.095, 5.566, 8.536], [-0.001, 0.625, 8.541], [0.001, 5.554, 8.566], [0.0, 8.094, 10.206], [-3.09, 3.113, 10.221], [-3.093, 4.984, 10.315], [-0.006, 9.951, 10.336], [3.046, 5.011, 10.359], [3.053, 3.101, 10.342], [0.023, 3.089, 10.366], [0.024, 5.016, 10.426], [-1.533, 7.532, 11.104], [-1.579, 2.468, 11.137], [1.551, 7.601, 11.128], [-1.568, 5.655, 11.196], [4.646, 5.547, 11.199], [1.553, 2.396, 11.254], [1.554, 5.728, 11.27], [-4.654, 5.461, 11.275], [4.104, 5.136, 13.134], [-2.052, 5.635, 13.158], [-0.456, 7.981, 13.315], [-4.472, 4.638, 13.328], [-2.374, 2.969, 13.363], [1.711, 6.201, 13.402], [1.317, 3.124, 13.63], [1.18, 1.237, 15.32], [5.424, 4.595, 15.371], [-0.788, 6.328, 15.347], [1.305, 7.943, 15.388], [3.351, 2.963, 15.358], [1.19, 4.74, 15.461], [3.404, 6.302, 15.46], [-2.84, 4.616, 15.482], [-0.776, 2.991, 15.568], [-1.181, 1.335, 17.551], [-1.183, 4.615, 17.559], [-1.206, 7.954, 17.463], [-3.234, 6.285, 17.518], [2.976, 4.628, 17.537], [-3.269, 2.975, 17.591], [0.901, 6.306, 17.604], [-5.306, 4.641, 17.576], [0.932, 2.962, 17.562], [2.569, 6.282, 19.656], [-3.642, 4.652, 19.66], [2.558, 2.973, 19.652], [0.521, 1.325, 19.68], [0.51, 4.634, 19.677], [0.507, 7.954, 19.67], [-1.546, 6.301, 19.716], [4.662, 4.619, 19.712], [-1.535, 2.978, 19.725], [0.106, 6.268, 21.785], [0.135, 9.636, 21.743], [0.104, 2.982, 21.825], [4.282, 6.273, 21.782], [-1.939, 4.628, 21.834], [-1.941, 7.937, 21.811], [-3.973, 6.311, 21.879], [2.201, 4.637, 21.839], [2.237, 7.932, 21.818]]}}, {"contact_face": "(001)", "contact_strains_percent": [5.8, -0.9], "area_angstrom2": 46.3, "formula": "Al54Ge27N54W12", "electron_barrier_eV": 2.17, "hole_barrier_eV": 3.43, "interface_energy_J_per_m2": 2.22, "rough_electron_barriers_at_the_semiconductors_upper_and_lower_faces_from_the_field_in_its_middle_eV": [2.39, 1.96], "k_mesh": [6, 4, 1], "largest_force_eV_per_angstrom": 0.118, "relaxation_settled": true, "thickest_mixed_layer_angstrom": 0.0, "contact_atoms": 39, "contact_atoms_over_3.6_angstrom_from_the_semiconductors": 27, "structure_from_the_learned_potential": {"lattice_angstrom": [[0.0, 4.974, 0.0], [-9.318, 0.0, 0.0], [-1.549, -1.573, 38.175]], "species": ["W", "W", "W", "W", "Ge", "Ge", "Ge", "Ge", "Ge", "Ge", "N", "N", "N", "Al", "Al", "Al", "Al", "Al", "N", "N", "Al", "N", "N", "N", "Al", "N", "Al", "Al", "N", "N", "N", "Al", "Al", "Al", "Al", "N", "Al", "N", "Al", "N", "Al", "N", "Al", "N", "Al", "N", "Al", "N", "Al", "N", "Al", "N", "Al", "N", "Al", "N", "Al", "N", "Al", "N", "Al", "N", "Al", "N", "Al", "N", "Al", "N", "Al", "N", "Al", "N", "Al", "N", "Al", "N", "Al", "N", "Al", "N", "Al", "N", "Al", "N", "Al", "N", "Al", "N", "Al", "N", "Al", "N", "Al", "N", "Al", "Al", "Al", "N", "N", "N", "N", "Al", "Al", "Al", "N", "N", "Al", "N", "Al", "Al", "N", "N", "N", "N", "Al", "Al", "N", "Al", "Ge", "Ge", "Ge", "Ge", "Ge", "W", "W", "W", "W", "Ge", "Ge", "Ge", "Ge", "Ge", "Ge", "Ge", "Ge", "W", "W", "W", "W", "Ge", "Ge", "Ge", "Ge", "Ge", "Ge", "Ge", "Ge"], "cartesian_positions_angstrom": [[-0.076, 4.33, -15.311], [-2.277, 1.915, -15.249], [-4.584, 4.289, -15.205], [-7.03, 1.898, -15.21], [-2.262, 4.941, -13.675], [-5.539, 0.748, -13.349], [-8.251, 0.481, -13.37], [-0.157, 2.657, -13.388], [-6.133, 3.198, -13.215], [-3.554, 2.609, -13.166], [-0.038, 3.102, -11.323], [-3.163, 3.043, -11.26], [-6.229, 3.13, -11.229], [-3.066, 4.933, -11.19], [-9.265, 4.967, -11.138], [-6.214, 0.04, -11.069], [-1.562, 2.476, -10.383], [-7.804, 2.505, -10.362], [-1.527, 0.59, -10.334], [-4.61, 0.586, -10.281], [-4.677, 2.474, -10.308], [-7.76, 0.627, -10.229], [-1.56, 3.078, -8.588], [-7.776, 3.091, -8.563], [-1.548, 4.978, -8.505], [-4.667, 3.078, -8.539], [-4.644, 4.972, -8.47], [-7.765, 4.984, -8.452], [-3.092, 0.596, -7.621], [-0.01, 0.602, -7.615], [-6.202, 0.599, -7.609], [-0.01, 2.498, -7.635], [-3.102, 2.493, -7.629], [-6.222, 2.496, -7.622], [-6.21, 0.011, -5.807], [-6.215, 3.088, -5.842], [-3.102, 0.012, -5.814], [-3.105, 3.087, -5.847], [-0.003, 0.013, -5.812], [-0.002, 3.088, -5.85], [-7.765, 2.501, -4.931], [-7.765, 0.602, -4.931], [-4.659, 2.501, -4.931], [-4.659, 0.602, -4.931], [-1.553, 2.501, -4.931], [-1.553, 0.602, -4.931], [-4.659, 0.014, -3.138], [-4.659, 3.089, -3.138], [-1.553, 0.014, -3.138], [-1.553, 3.089, -3.138], [-7.765, 0.014, -3.138], [-7.765, 3.089, -3.138], [-6.212, 2.501, -2.242], [-6.212, 0.602, -2.242], [-3.106, 2.501, -2.242], [-3.106, 0.602, -2.242], [0.0, 2.501, -2.242], [0.0, 0.602, -2.242], [-3.106, 0.014, -0.448], [-3.106, 3.089, -0.448], [0.0, 0.014, -0.448], [0.0, 3.089, -0.448], [-6.212, 0.014, -0.448], [-6.212, 3.089, -0.448], [-4.659, 2.501, 0.448], [-4.659, 0.602, 0.448], [-1.553, 2.501, 0.448], [-1.553, 0.602, 0.448], [-7.765, 2.501, 0.448], [-7.765, 0.602, 0.448], [-1.553, 0.014, 2.242], [-1.553, 3.089, 2.242], [-7.765, 0.014, 2.242], [-7.765, 3.089, 2.242], [-4.659, 0.014, 2.242], [-4.659, 3.089, 2.242], [-3.106, 2.501, 3.138], [-3.106, 0.602, 3.138], [0.0, 2.501, 3.138], [0.0, 0.602, 3.138], [-6.212, 2.501, 3.138], [-6.212, 0.602, 3.138], [0.0, 0.014, 4.931], [0.0, 3.089, 4.931], [-6.212, 0.014, 4.931], [-6.212, 3.089, 4.931], [-3.106, 0.014, 4.931], [-3.106, 3.089, 4.931], [-1.553, 2.5, 5.815], [-1.553, 0.602, 5.842], [-7.77, 2.5, 5.817], [-7.772, 0.603, 5.837], [-4.653, 2.5, 5.817], [-4.653, 0.603, 5.837], [-7.789, 4.984, 7.61], [-4.633, 4.984, 7.61], [-1.552, 4.982, 7.619], [-1.552, 3.088, 7.62], [-4.64, 3.085, 7.638], [-7.781, 3.085, 7.638], [-6.211, 0.6, 8.464], [-6.211, 2.487, 8.466], [-0.025, 2.494, 8.518], [-3.078, 2.494, 8.519], [-0.019, 0.594, 8.564], [-3.085, 0.594, 8.564], [-6.21, 4.964, 10.194], [-6.211, 3.082, 10.301], [-0.054, 4.977, 10.354], [-3.049, 4.976, 10.354], [-0.06, 3.087, 10.347], [-3.044, 3.085, 10.348], [-7.75, 0.608, 11.088], [-4.671, 0.605, 11.089], [-7.791, 2.503, 11.125], [-4.631, 2.499, 11.126], [-1.551, 0.598, 11.391], [-1.551, 2.495, 11.377], [-7.389, 0.147, 12.902], [-5.024, 0.091, 12.897], [-1.546, 0.3, 13.458], [-8.475, 2.773, 13.616], [-3.929, 2.754, 13.615], [-1.545, 2.813, 14.723], [-3.784, 0.311, 15.007], [-8.627, 0.308, 15.015], [-6.208, 2.75, 15.056], [-8.583, 2.789, 16.251], [-1.548, 0.295, 16.247], [-3.825, 2.792, 16.239], [-6.205, 0.279, 16.06], [-8.484, 0.298, 17.671], [-1.549, 2.786, 17.635], [-3.93, 0.298, 17.664], [-6.203, 2.772, 17.64], [-8.533, 2.786, 18.985], [-1.544, 0.298, 18.935], [-3.882, 2.788, 18.962], [-6.213, 0.288, 19.005], [-8.536, 0.296, 20.308], [-1.52, 2.784, 20.265], [-3.878, 0.31, 20.288], [-6.231, 2.776, 20.305], [-8.536, 2.776, 21.852], [-1.562, 0.298, 21.746], [-3.89, 2.818, 21.71], [-6.19, 0.26, 21.831]]}, "structure_relaxed_in_r2scan": {"lattice_angstrom": [[0.0, 4.974, 0.0], [-9.318, 0.0, 0.0], [-1.327, -1.941, 38.284]], "species": ["W", "W", "W", "W", "Ge", "Ge", "Ge", "Ge", "Ge", "Ge", "N", "N", "N", "Al", "Al", "Al", "Al", "Al", "N", "N", "Al", "N", "N", "N", "Al", "N", "Al", "Al", "N", "N", "N", "Al", "Al", "Al", "Al", "N", "Al", "N", "Al", "N", "Al", "N", "Al", "N", "Al", "N", "Al", "N", "Al", "N", "Al", "N", "Al", "N", "Al", "N", "Al", "N", "Al", "N", "Al", "N", "Al", "N", "Al", "N", "Al", "N", "Al", "N", "Al", "N", "Al", "N", "Al", "N", "Al", "N", "Al", "N", "Al", "N", "Al", "N", "Al", "N", "Al", "N", "Al", "N", "Al", "N", "Al", "N", "Al", "Al", "Al", "N", "N", "N", "N", "Al", "Al", "Al", "N", "N", "Al", "N", "Al", "Al", "N", "N", "N", "N", "Al", "Al", "N", "Al", "Ge", "Ge", "Ge", "Ge", "Ge", "W", "W", "W", "W", "Ge", "Ge", "Ge", "Ge", "Ge", "Ge", "Ge", "Ge", "W", "W", "W", "W", "Ge", "Ge", "Ge", "Ge", "Ge", "Ge", "Ge", "Ge"], "cartesian_positions_angstrom": [[-0.315, 4.356, -15.353], [-2.501, 1.909, -15.343], [-4.816, 4.3, -15.257], [-7.258, 1.894, -15.232], [-2.572, 5.098, -13.672], [-5.985, 0.569, -13.428], [-8.594, 0.539, -13.425], [-0.22, 2.764, -13.434], [-6.007, 2.972, -13.201], [-3.539, 2.709, -13.201], [-0.033, 3.124, -11.283], [-3.154, 3.064, -11.25], [-6.231, 3.129, -11.21], [-3.064, 4.962, -11.208], [-9.27, 4.988, -11.15], [-6.219, 0.035, -11.084], [-1.56, 2.493, -10.394], [-7.807, 2.516, -10.373], [-1.53, 0.608, -10.311], [-4.617, 0.598, -10.288], [-4.676, 2.481, -10.329], [-7.754, 0.638, -10.224], [-1.562, 3.086, -8.568], [-7.773, 3.097, -8.545], [-1.546, 4.986, -8.519], [-4.665, 3.084, -8.534], [-4.643, 4.98, -8.498], [-7.764, 4.992, -8.47], [-3.094, 0.599, -7.617], [-0.008, 0.605, -7.607], [-6.199, 0.602, -7.607], [-0.01, 2.504, -7.643], [-3.103, 2.498, -7.639], [-6.22, 2.501, -7.633], [-6.209, 0.013, -5.82], [-6.214, 3.089, -5.834], [-3.103, 0.013, -5.825], [-3.105, 3.087, -5.839], [-0.002, 0.014, -5.821], [-0.002, 3.089, -5.84], [-7.765, 2.501, -4.931], [-7.765, 0.602, -4.931], [-4.659, 2.501, -4.931], [-4.659, 0.602, -4.931], [-1.553, 2.501, -4.931], [-1.553, 0.602, -4.931], [-4.659, 0.014, -3.138], [-4.659, 3.089, -3.138], [-1.553, 0.014, -3.138], [-1.553, 3.089, -3.138], [-7.765, 0.014, -3.138], [-7.765, 3.089, -3.138], [-6.212, 2.501, -2.242], [-6.212, 0.602, -2.242], [-3.106, 2.501, -2.242], [-3.106, 0.602, -2.242], [0.0, 2.501, -2.242], [0.0, 0.602, -2.242], [-3.106, 0.014, -0.448], [-3.106, 3.089, -0.448], [0.0, 0.014, -0.448], [0.0, 3.089, -0.448], [-6.212, 0.014, -0.448], [-6.212, 3.089, -0.448], [-4.659, 2.501, 0.448], [-4.659, 0.602, 0.448], [-1.553, 2.501, 0.448], [-1.553, 0.602, 0.448], [-7.765, 2.501, 0.448], [-7.765, 0.602, 0.448], [-1.553, 0.014, 2.242], [-1.553, 3.089, 2.242], [-7.765, 0.014, 2.242], [-7.765, 3.089, 2.242], [-4.659, 0.014, 2.242], [-4.659, 3.089, 2.242], [-3.106, 2.501, 3.138], [-3.106, 0.602, 3.138], [0.0, 2.501, 3.138], [0.0, 0.602, 3.138], [-6.212, 2.501, 3.138], [-6.212, 0.602, 3.138], [0.0, 0.014, 4.931], [0.0, 3.089, 4.931], [-6.212, 0.014, 4.931], [-6.212, 3.089, 4.931], [-3.106, 0.014, 4.931], [-3.106, 3.089, 4.931], [-1.553, 2.503, 5.829], [-1.553, 0.606, 5.828], [-7.771, 2.504, 5.832], [-7.77, 0.606, 5.825], [-4.653, 2.505, 5.833], [-4.653, 0.606, 5.825], [-7.789, 5.001, 7.62], [-4.635, 5.001, 7.62], [-1.552, 4.998, 7.627], [-1.553, 3.102, 7.611], [-4.64, 3.099, 7.63], [-7.785, 3.1, 7.63], [-6.212, 0.624, 8.458], [-6.212, 2.516, 8.485], [-0.032, 2.517, 8.545], [-3.074, 2.516, 8.545], [-0.016, 0.616, 8.545], [-3.088, 0.616, 8.541], [-6.213, 5.011, 10.222], [-6.214, 3.13, 10.285], [-0.053, 4.999, 10.36], [-3.051, 5.0, 10.355], [-0.066, 3.117, 10.336], [-3.041, 3.117, 10.336], [-7.754, 0.668, 11.08], [-4.668, 0.669, 11.073], [-7.802, 2.546, 11.117], [-4.626, 2.546, 11.116], [-1.553, 0.601, 11.331], [-1.554, 2.514, 11.482], [-7.392, 0.271, 12.94], [-5.022, 0.221, 12.92], [-1.553, 0.179, 13.389], [-8.363, 2.804, 13.537], [-4.072, 2.78, 13.541], [-1.556, 2.646, 14.416], [-3.778, -0.043, 15.033], [-8.647, -0.042, 15.042], [-6.218, 2.334, 15.067], [-8.616, 2.435, 16.221], [-1.554, -0.094, 16.238], [-3.814, 2.434, 16.211], [-6.215, -0.094, 16.098], [-8.497, -0.053, 17.698], [-1.558, 2.443, 17.679], [-3.938, -0.049, 17.684], [-6.215, 2.407, 17.658], [-8.538, 2.421, 19.038], [-1.545, -0.05, 18.972], [-3.898, 2.417, 18.985], [-6.222, -0.1, 19.034], [-8.539, -0.045, 20.341], [-1.544, 2.437, 20.286], [-3.888, -0.038, 20.297], [-6.23, 2.418, 20.327], [-8.56, 2.425, 21.858], [-1.56, -0.028, 21.777], [-3.885, 2.451, 21.718], [-6.195, -0.097, 21.863]]}}, {"contact_face": "(101)", "contact_strains_percent": [5.4, -0.1], "area_angstrom2": 61.8, "formula": "Al72Ge40N72W16", "electron_barrier_eV": 2.47, "hole_barrier_eV": 3.14, "interface_energy_J_per_m2": 2.34, "rough_electron_barriers_at_the_semiconductors_upper_and_lower_faces_from_the_field_in_its_middle_eV": [2.58, 2.36], "k_mesh": [6, 2, 1], "largest_force_eV_per_angstrom": 0.1, "relaxation_settled": true, "thickest_mixed_layer_angstrom": 0.0, "contact_atoms": 56, "contact_atoms_over_3.6_angstrom_from_the_semiconductors": 40, "structure_from_the_learned_potential": {"lattice_angstrom": [[0.0, 4.974, 0.0], [-12.424, 0.0, 0.0], [5.955, 1.706, 39.481]], "species": ["Ge", "Ge", "Ge", "Ge", "W", "W", "W", "W", "Ge", "Ge", "Ge", "Ge", "Ge", "Ge", "Ge", "Ge", "N", "N", "Al", "Al", "N", "N", "Al", "Al", "Al", "N", "N", "Al", "N", "Al", "Al", "N", "N", "N", "N", "Al", "Al", "Al", "N", "Al", "N", "N", "N", "N", "Al", "Al", "Al", "Al", "Al", "N", "Al", "N", "Al", "N", "Al", "N", "Al", "N", "Al", "N", "Al", "N", "Al", "N", "Al", "N", "Al", "N", "Al", "N", "Al", "N", "Al", "N", "Al", "N", "Al", "N", "Al", "N", "Al", "N", "Al", "N", "Al", "N", "Al", "N", "Al", "N", "Al", "N", "Al", "N", "Al", "N", "Al", "N", "Al", "N", "Al", "N", "Al", "N", "Al", "N", "Al", "N", "Al", "N", "Al", "N", "Al", "N", "Al", "N", "Al", "N", "Al", "N", "Al", "N", "Al", "N", "Al", "N", "Al", "N", "Al", "Al", "Al", "N", "N", "Al", "N", "N", "Al", "Al", "Al", "N", "N", "Al", "N", "N", "Al", "Al", "N", "N", "N", "N", "Al", "Al", "Al", "N", "N", "Al", "Al", "N", "Al", "N", "Ge", "Ge", "Ge", "Ge", "Ge", "Ge", "Ge", "Ge", "W", "W", "W", "W", "Ge", "Ge", "Ge", "Ge", "Ge", "Ge", "Ge", "Ge", "W", "W", "W", "W", "Ge", "Ge", "Ge", "Ge", "Ge", "Ge", "Ge", "Ge", "W", "W", "W", "W", "Ge", "Ge", "Ge", "Ge"], "cartesian_positions_angstrom": [[-2.422, 0.307, -16.098], [-8.6, 2.909, -16.079], [-11.67, 4.049, -16.006], [-5.434, 1.636, -16.038], [-7.693, 0.42, -15.618], [-10.823, 1.659, -15.133], [-4.706, 4.134, -15.142], [-1.517, 2.735, -15.076], [-0.404, 0.332, -13.861], [-3.225, 0.647, -13.616], [-9.26, 0.27, -13.623], [-6.327, 0.497, -13.512], [-3.325, 2.996, -13.24], [-12.25, 2.74, -13.17], [-6.398, 2.928, -13.181], [-9.086, 2.776, -13.127], [-3.121, 3.126, -11.274], [-12.401, 3.064, -11.258], [-0.014, 4.977, -11.233], [-3.1, 5.003, -11.146], [-6.212, 3.098, -11.173], [-9.318, 3.056, -11.162], [-9.308, 4.946, -11.133], [-6.222, 4.971, -11.085], [-1.557, 2.49, -10.373], [-1.541, 0.605, -10.334], [-10.893, 0.575, -10.345], [-4.66, 2.499, -10.326], [-4.647, 0.616, -10.301], [-10.865, 2.459, -10.312], [-7.761, 2.475, -10.276], [-7.776, 0.594, -10.264], [-1.554, 3.083, -8.587], [-4.651, 3.088, -8.544], [-10.879, 3.072, -8.544], [-1.548, 4.982, -8.508], [-10.883, 4.968, -8.505], [-4.652, 4.983, -8.481], [-7.764, 3.079, -8.507], [-7.77, 4.972, -8.459], [-0.005, 0.596, -7.634], [-3.095, 0.602, -7.63], [-9.335, 0.593, -7.623], [-6.206, 0.599, -7.616], [-3.099, 2.5, -7.629], [-0.008, 2.494, -7.63], [-6.204, 2.497, -7.61], [-9.326, 2.491, -7.611], [-6.21, 0.011, -5.808], [-6.209, 3.089, -5.836], [-3.103, 0.014, -5.816], [-3.103, 3.088, -5.849], [-0.0, 0.012, -5.819], [-0.003, 3.086, -5.85], [-9.322, 0.01, -5.811], [-9.32, 3.087, -5.837], [-7.765, 2.501, -4.931], [-7.765, 0.602, -4.931], [-4.659, 2.501, -4.931], [-4.659, 0.602, -4.931], [-1.553, 2.501, -4.931], [-1.553, 0.602, -4.931], [-10.871, 2.501, -4.931], [-10.871, 0.602, -4.931], [-4.659, 0.014, -3.138], [-4.659, 3.089, -3.138], [-1.553, 0.014, -3.138], [-1.553, 3.089, -3.138], [-10.871, 0.014, -3.138], [-10.871, 3.089, -3.138], [-7.765, 0.014, -3.138], [-7.765, 3.089, -3.138], [-6.212, 2.501, -2.242], [-6.212, 0.602, -2.242], [-3.106, 2.501, -2.242], [-3.106, 0.602, -2.242], [0.0, 2.501, -2.242], [0.0, 0.602, -2.242], [-9.318, 2.501, -2.242], [-9.318, 0.602, -2.242], [-3.106, 0.014, -0.448], [-3.106, 3.089, -0.448], [0.0, 0.014, -0.448], [0.0, 3.089, -0.448], [-9.318, 0.014, -0.448], [-9.318, 3.089, -0.448], [-6.212, 0.014, -0.448], [-6.212, 3.089, -0.448], [-4.659, 2.501, 0.448], [-4.659, 0.602, 0.448], [-1.553, 2.501, 0.448], [-1.553, 0.602, 0.448], [-10.871, 2.501, 0.448], [-10.871, 0.602, 0.448], [-7.765, 2.501, 0.448], [-7.765, 0.602, 0.448], [-1.553, 0.014, 2.242], [-1.553, 3.089, 2.242], [-10.871, 0.014, 2.242], [-10.871, 3.089, 2.242], [-7.765, 0.014, 2.242], [-7.765, 3.089, 2.242], [-4.659, 0.014, 2.242], [-4.659, 3.089, 2.242], [-3.106, 2.501, 3.138], [-3.106, 0.602, 3.138], [0.0, 2.501, 3.138], [0.0, 0.602, 3.138], [-9.318, 2.501, 3.138], [-9.318, 0.602, 3.138], [-6.212, 2.501, 3.138], [-6.212, 0.602, 3.138], [0.0, 0.014, 4.931], [0.0, 3.089, 4.931], [-9.318, 0.014, 4.931], [-9.318, 3.089, 4.931], [-6.212, 0.014, 4.931], [-6.212, 3.089, 4.931], [-3.106, 0.014, 4.931], [-3.106, 3.089, 4.931], [-1.552, 2.5, 5.818], [-1.552, 0.602, 5.835], [-10.87, 2.497, 5.814], [-10.872, 0.601, 5.829], [-7.767, 2.502, 5.828], [-7.764, 0.601, 5.848], [-4.659, 2.502, 5.818], [-4.657, 0.604, 5.832], [-10.861, 4.979, 7.608], [-1.546, 4.982, 7.612], [-4.662, 4.993, 7.616], [-10.878, 3.084, 7.612], [-4.655, 3.094, 7.622], [-7.762, 4.997, 7.648], [-1.55, 3.084, 7.629], [-7.776, 3.093, 7.635], [-6.213, 2.506, 8.498], [-3.108, 2.5, 8.492], [-12.415, 2.483, 8.492], [-3.099, 0.606, 8.521], [-12.414, 0.589, 8.521], [-9.339, 2.491, 8.507], [-9.338, 0.595, 8.54], [-6.186, 0.61, 8.544], [-3.099, 4.987, 10.286], [-12.377, 4.949, 10.284], [-6.22, 3.13, 10.296], [-9.384, 3.093, 10.319], [0.002, 3.059, 10.322], [-3.103, 3.102, 10.328], [-9.292, 4.992, 10.359], [-6.227, 5.022, 10.376], [-7.793, 2.466, 11.087], [-7.764, 0.654, 11.142], [-1.503, 0.585, 11.138], [-1.552, 2.473, 11.143], [-4.693, 2.534, 11.161], [-4.591, 0.667, 11.243], [-10.886, 2.463, 11.247], [-10.887, 0.585, 11.276], [-1.681, 0.057, 12.991], [-11.163, 4.579, 13.041], [-4.133, 0.44, 13.182], [-8.13, 3.572, 13.335], [-5.018, 3.171, 13.583], [-1.687, 2.62, 13.818], [-10.632, 2.0, 14.189], [-7.487, 0.781, 14.359], [-0.378, 0.794, 15.151], [-9.711, 4.501, 15.266], [-3.599, 1.959, 15.379], [-6.726, 3.141, 15.472], [-2.705, 4.478, 16.041], [-12.047, 3.292, 16.1], [-5.718, 0.675, 16.23], [-8.906, 2.007, 16.295], [-4.876, 3.185, 17.29], [-8.008, 4.453, 17.321], [-11.114, 0.697, 17.242], [-1.781, 1.916, 17.213], [-7.12, 1.964, 18.352], [-10.221, 3.251, 18.272], [-0.898, 4.489, 18.2], [-4.013, 0.74, 18.308], [-6.207, 4.537, 19.344], [-9.314, 0.815, 19.356], [-12.426, 2.062, 19.277], [-3.093, 3.305, 19.281], [-5.36, 1.956, 20.287], [-8.451, 3.206, 20.314], [-11.546, 4.44, 20.26], [-2.246, 0.7, 20.255], [-7.539, 0.766, 21.41], [-10.648, 2.026, 21.324], [-1.323, 3.303, 21.27], [-4.455, 4.513, 21.321], [-6.646, 3.33, 22.39], [-9.749, 4.553, 22.399], [-0.386, 0.757, 22.238], [-3.658, 2.118, 22.245]]}, "structure_relaxed_in_r2scan": {"lattice_angstrom": [[0.0, 4.974, 0.0], [-12.424, 0.0, 0.0], [5.908, 1.697, 39.502]], "species": ["Ge", "Ge", "Ge", "Ge", "W", "W", "W", "W", "Ge", "Ge", "Ge", "Ge", "Ge", "Ge", "Ge", "Ge", "N", "N", "Al", "Al", "N", "N", "Al", "Al", "Al", "N", "N", "Al", "N", "Al", "Al", "N", "N", "N", "N", "Al", "Al", "Al", "N", "Al", "N", "N", "N", "N", "Al", "Al", "Al", "Al", "Al", "N", "Al", "N", "Al", "N", "Al", "N", "Al", "N", "Al", "N", "Al", "N", "Al", "N", "Al", "N", "Al", "N", "Al", "N", "Al", "N", "Al", "N", "Al", "N", "Al", "N", "Al", "N", "Al", "N", "Al", "N", "Al", "N", "Al", "N", "Al", "N", "Al", "N", "Al", "N", "Al", "N", "Al", "N", "Al", "N", "Al", "N", "Al", "N", "Al", "N", "Al", "N", "Al", "N", "Al", "N", "Al", "N", "Al", "N", "Al", "N", "Al", "N", "Al", "N", "Al", "N", "Al", "N", "Al", "N", "Al", "Al", "Al", "N", "N", "Al", "N", "N", "Al", "Al", "Al", "N", "N", "Al", "N", "N", "Al", "Al", "N", "N", "N", "N", "Al", "Al", "Al", "N", "N", "Al", "Al", "N", "Al", "N", "Ge", "Ge", "Ge", "Ge", "Ge", "Ge", "Ge", "Ge", "W", "W", "W", "W", "Ge", "Ge", "Ge", "Ge", "Ge", "Ge", "Ge", "Ge", "W", "W", "W", "W", "Ge", "Ge", "Ge", "Ge", "Ge", "Ge", "Ge", "Ge", "W", "W", "W", "W", "Ge", "Ge", "Ge", "Ge"], "cartesian_positions_angstrom": [[-2.294, 0.409, -16.035], [-8.51, 2.921, -16.185], [-11.539, 4.144, -16.053], [-5.34, 1.67, -16.194], [-7.551, 0.461, -15.496], [-10.722, 1.722, -15.211], [-4.582, 4.229, -15.294], [-1.333, 2.957, -15.169], [-0.368, 0.418, -13.909], [-3.658, 0.719, -13.507], [-9.294, 0.331, -13.642], [-6.195, 0.505, -13.399], [-3.178, 3.068, -13.333], [-12.178, 2.796, -13.209], [-6.756, 2.999, -14.153], [-9.204, 2.834, -13.093], [-3.105, 3.138, -11.304], [-12.396, 3.09, -11.289], [-0.024, 5.006, -11.289], [-3.123, 5.009, -11.154], [-6.221, 3.118, -11.036], [-9.322, 3.086, -11.149], [-9.299, 4.975, -11.135], [-6.214, 4.924, -11.035], [-1.566, 2.505, -10.411], [-1.54, 0.618, -10.35], [-10.905, 0.597, -10.361], [-4.678, 2.513, -10.346], [-4.632, 0.626, -10.252], [-10.872, 2.482, -10.325], [-7.73, 2.493, -10.282], [-7.793, 0.609, -10.245], [-1.548, 3.089, -8.597], [-4.625, 3.09, -8.51], [-10.886, 3.082, -8.545], [-1.549, 4.99, -8.536], [-10.886, 4.979, -8.529], [-4.644, 4.981, -8.48], [-7.788, 3.083, -8.473], [-7.775, 4.972, -8.469], [-0.006, 0.601, -7.638], [-3.078, 0.603, -7.617], [-9.349, 0.596, -7.618], [-6.209, 0.6, -7.609], [-3.09, 2.501, -7.634], [-0.013, 2.5, -7.644], [-6.2, 2.504, -7.628], [-9.332, 2.494, -7.612], [-6.21, 0.011, -5.819], [-6.209, 3.088, -5.827], [-3.101, 0.013, -5.824], [-3.097, 3.088, -5.836], [-0.002, 0.016, -5.831], [-0.004, 3.087, -5.849], [-9.323, 0.011, -5.821], [-9.326, 3.088, -5.824], [-7.765, 2.501, -4.931], [-7.765, 0.602, -4.931], [-4.659, 2.501, -4.931], [-4.659, 0.602, -4.931], [-1.553, 2.501, -4.931], [-1.553, 0.602, -4.931], [-10.871, 2.501, -4.931], [-10.871, 0.602, -4.931], [-4.659, 0.014, -3.138], [-4.659, 3.089, -3.138], [-1.553, 0.014, -3.138], [-1.553, 3.089, -3.138], [-10.871, 0.014, -3.138], [-10.871, 3.089, -3.138], [-7.765, 0.014, -3.138], [-7.765, 3.089, -3.138], [-6.212, 2.501, -2.242], [-6.212, 0.602, -2.242], [-3.106, 2.501, -2.242], [-3.106, 0.602, -2.242], [0.0, 2.501, -2.242], [0.0, 0.602, -2.242], [-9.318, 2.501, -2.242], [-9.318, 0.602, -2.242], [-3.106, 0.014, -0.448], [-3.106, 3.089, -0.448], [0.0, 0.014, -0.448], [0.0, 3.089, -0.448], [-9.318, 0.014, -0.448], [-9.318, 3.089, -0.448], [-6.212, 0.014, -0.448], [-6.212, 3.089, -0.448], [-4.659, 2.501, 0.448], [-4.659, 0.602, 0.448], [-1.553, 2.501, 0.448], [-1.553, 0.602, 0.448], [-10.871, 2.501, 0.448], [-10.871, 0.602, 0.448], [-7.765, 2.501, 0.448], [-7.765, 0.602, 0.448], [-1.553, 0.014, 2.242], [-1.553, 3.089, 2.242], [-10.871, 0.014, 2.242], [-10.871, 3.089, 2.242], [-7.765, 0.014, 2.242], [-7.765, 3.089, 2.242], [-4.659, 0.014, 2.242], [-4.659, 3.089, 2.242], [-3.106, 2.501, 3.138], [-3.106, 0.602, 3.138], [0.0, 2.501, 3.138], [0.0, 0.602, 3.138], [-9.318, 2.501, 3.138], [-9.318, 0.602, 3.138], [-6.212, 2.501, 3.138], [-6.212, 0.602, 3.138], [0.0, 0.014, 4.931], [0.0, 3.089, 4.931], [-9.318, 0.014, 4.931], [-9.318, 3.089, 4.931], [-6.212, 0.014, 4.931], [-6.212, 3.089, 4.931], [-3.106, 0.014, 4.931], [-3.106, 3.089, 4.931], [-1.553, 2.498, 5.824], [-1.553, 0.6, 5.83], [-10.871, 2.497, 5.821], [-10.871, 0.6, 5.826], [-7.768, 2.501, 5.833], [-7.764, 0.6, 5.842], [-4.661, 2.501, 5.828], [-4.658, 0.602, 5.831], [-10.863, 4.977, 7.616], [-1.554, 4.978, 7.617], [-4.672, 4.99, 7.627], [-10.887, 3.081, 7.61], [-4.664, 3.09, 7.625], [-7.767, 4.992, 7.653], [-1.557, 3.08, 7.626], [-7.782, 3.088, 7.628], [-6.228, 2.502, 8.513], [-3.115, 2.495, 8.507], [-12.423, 2.48, 8.506], [-3.105, 0.6, 8.515], [-12.421, 0.585, 8.512], [-9.345, 2.49, 8.515], [-9.337, 0.594, 8.538], [-6.199, 0.606, 8.548], [-3.115, 4.981, 10.296], [-12.393, 4.95, 10.287], [-6.248, 3.124, 10.294], [-9.394, 3.091, 10.299], [-0.008, 3.06, 10.317], [-3.114, 3.096, 10.321], [-9.299, 4.988, 10.372], [-6.235, 5.016, 10.398], [-7.818, 2.469, 11.125], [-7.773, 0.65, 11.17], [-1.521, 0.58, 11.134], [-1.56, 2.471, 11.166], [-4.714, 2.525, 11.157], [-4.606, 0.658, 11.224], [-10.892, 2.466, 11.263], [-10.897, 0.585, 11.248], [-1.701, 0.113, 13.021], [-11.168, 4.577, 13.027], [-4.173, 0.424, 13.199], [-8.366, 3.399, 13.359], [-4.959, 3.13, 13.534], [-1.654, 2.677, 13.798], [-10.545, 1.974, 14.139], [-7.402, 0.69, 14.356], [-0.332, 0.818, 15.126], [-9.685, 4.555, 15.233], [-3.543, 1.945, 15.362], [-6.72, 3.151, 15.364], [-2.649, 4.501, 16.056], [-11.975, 3.305, 16.044], [-5.649, 0.704, 16.21], [-8.852, 2.01, 16.273], [-4.852, 3.208, 17.227], [-7.958, 4.485, 17.258], [-11.075, 0.73, 17.207], [-1.722, 1.958, 17.183], [-7.05, 1.986, 18.299], [-10.167, 3.29, 18.228], [-0.856, 4.534, 18.16], [-3.955, 0.777, 18.281], [-6.154, 4.578, 19.315], [-9.244, 0.853, 19.314], [-12.352, 2.123, 19.241], [-3.043, 3.345, 19.233], [-5.293, 2.009, 20.267], [-8.391, 3.252, 20.274], [-11.486, 4.502, 20.226], [-2.179, 0.775, 20.203], [-7.468, 0.842, 21.361], [-10.56, 2.078, 21.269], [-1.28, 3.38, 21.222], [-4.366, 4.553, 21.279], [-6.578, 3.381, 22.358], [-9.666, 4.63, 22.359], [-0.369, 0.882, 22.204], [-3.512, 2.155, 22.242]]}}, {"contact_face": "(001)", "contact_strains_percent": [-0.2, -6.5], "area_angstrom2": 61.8, "formula": "Al72Ge36N72W18", "electron_barrier_eV": 2.26, "hole_barrier_eV": 3.35, "interface_energy_J_per_m2": 2.17, "k_mesh": [4, 4, 1], "largest_force_eV_per_angstrom": 0.065, "relaxation_settled": true, "thickest_mixed_layer_angstrom": 0.0, "contact_atoms": 54, "contact_atoms_over_3.6_angstrom_from_the_semiconductors": 40, "structure_from_the_learned_potential": {"lattice_angstrom": [[6.212, 0.0, 0.0], [0.0, 9.947, 0.0], [1.565, -4.135, 37.77]], "species": ["Ge", "Ge", "Ge", "Ge", "Ge", "Ge", "W", "W", "W", "W", "W", "W", "Ge", "Ge", "Ge", "Ge", "Ge", "Ge", "N", "N", "Al", "Al", "N", "N", "Al", "Al", "N", "Al", "Al", "Al", "N", "N", "N", "Al", "N", "N", "Al", "N", "Al", "N", "Al", "Al", "N", "N", "Al", "Al", "N", "N", "Al", "Al", "Al", "N", "Al", "N", "Al", "N", "Al", "N", "Al", "N", "Al", "N", "Al", "N", "Al", "N", "Al", "N", "Al", "N", "Al", "N", "Al", "N", "Al", "N", "Al", "N", "Al", "N", "Al", "N", "Al", "N", "Al", "N", "Al", "N", "Al", "N", "Al", "N", "Al", "N", "Al", "N", "Al", "N", "Al", "N", "Al", "N", "Al", "N", "Al", "N", "Al", "N", "Al", "N", "Al", "N", "Al", "N", "Al", "N", "Al", "N", "Al", "N", "Al", "N", "Al", "N", "Al", "N", "Al", "N", "Al", "N", "Al", "Al", "N", "N", "Al", "Al", "N", "N", "Al", "Al", "N", "Al", "N", "Al", "N", "N", "Al", "N", "N", "N", "Al", "Al", "Al", "N", "Al", "Al", "N", "N", "Al", "Al", "N", "N", "Ge", "Ge", "Ge", "Ge", "Ge", "Ge", "W", "W", "W", "W", "W", "W", "Ge", "Ge", "Ge", "Ge", "Ge", "Ge", "Ge", "Ge", "Ge", "Ge", "Ge", "Ge", "W", "W", "W", "W", "W", "W", "Ge", "Ge", "Ge", "Ge", "Ge", "Ge"], "cartesian_positions_angstrom": [[3.089, 0.335, -16.138], [-0.004, 0.335, -16.139], [6.157, 3.734, -16.031], [3.141, 3.739, -16.026], [6.152, 6.896, -15.932], [3.142, 6.894, -15.929], [4.647, 1.996, -14.883], [1.542, 2.002, -14.858], [4.648, 8.668, -14.835], [1.542, 8.642, -14.802], [1.537, 5.28, -14.743], [4.646, 5.36, -14.11], [3.096, 0.413, -13.427], [-0.007, 0.412, -13.427], [3.086, 3.365, -13.253], [-0.003, 3.363, -13.253], [3.11, 7.335, -13.098], [6.195, 7.332, -13.098], [3.101, 3.146, -11.273], [0.001, 3.145, -11.272], [6.153, 5.041, -11.237], [3.166, 5.042, -11.239], [6.205, 7.999, -11.193], [3.11, 8.0, -11.192], [3.104, 9.904, -11.087], [-0.001, 9.904, -11.087], [1.553, 5.566, -10.404], [4.657, 2.5, -10.379], [1.552, 2.508, -10.378], [1.552, 7.44, -10.299], [4.659, 5.585, -10.278], [1.551, 0.601, -10.269], [4.657, 0.599, -10.269], [4.658, 7.455, -10.267], [1.552, 3.082, -8.579], [4.658, 3.073, -8.574], [1.553, 4.97, -8.538], [1.552, 8.051, -8.528], [4.658, 4.963, -8.49], [4.658, 8.068, -8.509], [1.552, 9.957, -8.464], [4.658, 9.966, -8.458], [3.097, 5.566, -7.64], [0.007, 5.566, -7.64], [0.002, 2.501, -7.637], [3.103, 2.501, -7.637], [3.101, 0.604, -7.606], [0.002, 0.604, -7.606], [3.104, 7.465, -7.608], [0.001, 7.465, -7.608], [3.106, 0.013, -5.807], [3.105, 8.06, -5.835], [3.103, 4.985, -5.821], [3.105, 3.089, -5.85], [6.212, 0.013, -5.807], [6.213, 8.06, -5.835], [6.215, 4.985, -5.821], [6.212, 3.089, -5.85], [1.553, 7.475, -4.931], [1.553, 5.576, -4.931], [1.553, 2.501, -4.931], [1.553, 0.602, -4.931], [4.659, 7.475, -4.931], [4.659, 5.576, -4.931], [4.659, 2.501, -4.931], [4.659, 0.602, -4.931], [4.659, 0.014, -3.138], [4.659, 8.062, -3.138], [4.659, 4.988, -3.138], [4.659, 3.089, -3.138], [1.553, 0.014, -3.138], [1.553, 8.062, -3.138], [1.553, 4.988, -3.138], [1.553, 3.089, -3.138], [3.106, 7.475, -2.242], [3.106, 5.576, -2.242], [3.106, 2.501, -2.242], [3.106, 0.602, -2.242], [6.212, 7.475, -2.242], [6.212, 5.576, -2.242], [6.212, 2.501, -2.242], [6.212, 0.602, -2.242], [6.212, 0.014, -0.448], [6.212, 8.062, -0.448], [6.212, 4.988, -0.448], [6.212, 3.089, -0.448], [3.106, 0.014, -0.448], [3.106, 8.062, -0.448], [3.106, 4.988, -0.448], [3.106, 3.089, -0.448], [4.659, 7.475, 0.448], [4.659, 5.576, 0.448], [4.659, 2.501, 0.448], [4.659, 0.602, 0.448], [1.553, 7.475, 0.448], [1.553, 5.576, 0.448], [1.553, 2.501, 0.448], [1.553, 0.602, 0.448], [1.553, 0.014, 2.242], [1.553, 8.062, 2.242], [1.553, 4.988, 2.242], [1.553, 3.089, 2.242], [4.659, 0.014, 2.242], [4.659, 8.062, 2.242], [4.659, 4.988, 2.242], [4.659, 3.089, 2.242], [6.212, 7.475, 3.138], [6.212, 5.576, 3.138], [6.212, 2.501, 3.138], [6.212, 0.602, 3.138], [3.106, 7.475, 3.138], [3.106, 5.576, 3.138], [3.106, 2.501, 3.138], [3.106, 0.602, 3.138], [3.106, 0.014, 4.931], [3.106, 8.062, 4.931], [3.106, 4.988, 4.931], [3.106, 3.089, 4.931], [6.212, 0.014, 4.931], [6.212, 8.062, 4.931], [6.212, 4.988, 4.931], [6.212, 3.089, 4.931], [1.55, 7.472, 5.821], [1.552, 5.576, 5.85], [1.553, 2.5, 5.807], [1.552, 0.601, 5.836], [4.662, 7.472, 5.821], [4.659, 5.576, 5.85], [4.66, 2.5, 5.807], [4.66, 0.601, 5.836], [4.661, 9.953, 7.609], [1.553, 9.953, 7.609], [1.55, 3.093, 7.605], [4.663, 3.092, 7.605], [4.662, 4.989, 7.636], [1.551, 4.989, 7.636], [4.669, 8.055, 7.639], [1.546, 8.054, 7.639], [3.107, 2.508, 8.457], [0.001, 2.498, 8.463], [3.106, 0.61, 8.51], [3.108, 7.452, 8.489], [6.212, 0.592, 8.53], [0.002, 7.46, 8.538], [3.106, 5.563, 8.572], [6.212, 5.571, 8.578], [3.108, 9.946, 10.271], [3.107, 3.088, 10.267], [6.213, 3.09, 10.267], [3.11, 8.076, 10.276], [0.002, 9.93, 10.302], [0.002, 4.998, 10.378], [3.107, 4.99, 10.378], [0.004, 8.056, 10.403], [4.66, 2.448, 11.084], [1.553, 2.447, 11.085], [4.656, 0.544, 11.197], [1.559, 0.543, 11.198], [1.617, 7.532, 11.236], [4.604, 7.533, 11.238], [4.663, 5.635, 11.271], [1.551, 5.635, 11.272], [4.649, 9.831, 13.105], [1.56, 9.826, 13.106], [4.667, 5.853, 13.246], [1.545, 5.856, 13.248], [4.667, 2.899, 13.426], [1.558, 2.899, 13.426], [3.105, 7.856, 14.095], [6.212, 7.792, 14.742], [6.212, 1.19, 14.807], [3.106, 1.214, 14.845], [0.001, 4.497, 14.852], [3.107, 4.492, 14.876], [1.604, 9.391, 15.942], [4.61, 9.393, 15.944], [4.616, 6.235, 16.014], [1.598, 6.237, 16.013], [4.665, 2.838, 16.142], [1.547, 2.839, 16.142], [3.106, 7.829, 17.586], [3.106, 4.51, 17.551], [3.106, 1.164, 17.534], [0.001, 7.827, 17.482], [0.002, 4.536, 17.527], [0.002, 1.138, 17.501], [1.552, 9.478, 18.884], [1.554, 6.164, 18.87], [1.551, 2.835, 18.904], [4.659, 9.479, 18.883], [4.657, 6.164, 18.869], [4.659, 2.835, 18.904], [3.108, 7.85, 20.25], [3.107, 4.451, 20.269], [3.106, 1.2, 20.286], [6.211, 7.821, 20.216], [6.212, 4.476, 20.245], [6.21, 1.197, 20.183]]}, "structure_relaxed_in_r2scan": {"lattice_angstrom": [[6.212, 0.0, 0.0], [0.0, 9.947, 0.0], [1.555, -4.132, 37.902]], "species": ["Ge", "Ge", "Ge", "Ge", "Ge", "Ge", "W", "W", "W", "W", "W", "W", "Ge", "Ge", "Ge", "Ge", "Ge", "Ge", "N", "N", "Al", "Al", "N", "N", "Al", "Al", "N", "Al", "Al", "Al", "N", "N", "N", "Al", "N", "N", "Al", "N", "Al", "N", "Al", "Al", "N", "N", "Al", "Al", "N", "N", "Al", "Al", "Al", "N", "Al", "N", "Al", "N", "Al", "N", "Al", "N", "Al", "N", "Al", "N", "Al", "N", "Al", "N", "Al", "N", "Al", "N", "Al", "N", "Al", "N", "Al", "N", "Al", "N", "Al", "N", "Al", "N", "Al", "N", "Al", "N", "Al", "N", "Al", "N", "Al", "N", "Al", "N", "Al", "N", "Al", "N", "Al", "N", "Al", "N", "Al", "N", "Al", "N", "Al", "N", "Al", "N", "Al", "N", "Al", "N", "Al", "N", "Al", "N", "Al", "N", "Al", "N", "Al", "N", "Al", "N", "Al", "N", "Al", "Al", "N", "N", "Al", "Al", "N", "N", "Al", "Al", "N", "Al", "N", "Al", "N", "N", "Al", "N", "N", "N", "Al", "Al", "Al", "N", "Al", "Al", "N", "N", "Al", "Al", "N", "N", "Ge", "Ge", "Ge", "Ge", "Ge", "Ge", "W", "W", "W", "W", "W", "W", "Ge", "Ge", "Ge", "Ge", "Ge", "Ge", "Ge", "Ge", "Ge", "Ge", "Ge", "Ge", "W", "W", "W", "W", "W", "W", "Ge", "Ge", "Ge", "Ge", "Ge", "Ge"], "cartesian_positions_angstrom": [[3.092, 0.313, -16.152], [0.011, 0.313, -16.152], [6.176, 3.744, -16.074], [3.137, 3.745, -16.072], [6.165, 6.859, -15.965], [3.148, 6.858, -15.963], [4.657, 2.024, -14.896], [1.551, 2.018, -14.86], [4.658, 8.634, -14.867], [1.551, 8.589, -14.798], [1.549, 5.261, -14.724], [4.656, 5.373, -13.939], [3.068, 0.404, -13.459], [0.034, 0.404, -13.459], [3.102, 3.366, -13.244], [0.001, 3.368, -13.245], [3.128, 7.35, -13.09], [6.19, 7.346, -13.092], [3.101, 3.149, -11.256], [0.004, 3.15, -11.257], [6.122, 5.06, -11.263], [3.197, 5.06, -11.265], [6.205, 8.028, -11.18], [3.113, 8.029, -11.18], [3.103, 9.927, -11.115], [0.003, 9.926, -11.115], [1.554, 5.578, -10.411], [4.659, 2.506, -10.395], [1.552, 2.515, -10.392], [1.553, 7.451, -10.321], [4.659, 5.602, -10.234], [1.552, 0.612, -10.262], [4.659, 0.609, -10.267], [4.659, 7.466, -10.281], [1.553, 3.093, -8.569], [4.659, 3.078, -8.562], [1.553, 4.985, -8.574], [1.553, 8.059, -8.525], [4.659, 4.97, -8.493], [4.659, 8.08, -8.5], [1.553, 9.964, -8.485], [4.659, 9.976, -8.479], [3.093, 5.571, -7.63], [0.013, 5.571, -7.63], [0.004, 2.506, -7.648], [3.102, 2.506, -7.648], [3.102, 0.608, -7.602], [0.003, 0.608, -7.602], [3.104, 7.47, -7.62], [0.002, 7.47, -7.62], [3.105, 0.015, -5.82], [3.105, 8.062, -5.828], [3.101, 4.986, -5.833], [3.105, 3.089, -5.841], [6.212, 0.015, -5.82], [6.213, 8.062, -5.828], [6.217, 4.986, -5.833], [6.212, 3.089, -5.841], [1.553, 7.475, -4.931], [1.553, 5.576, -4.931], [1.553, 2.501, -4.931], [1.553, 0.602, -4.931], [4.659, 7.475, -4.931], [4.659, 5.576, -4.931], [4.659, 2.501, -4.931], [4.659, 0.602, -4.931], [4.659, 0.014, -3.138], [4.659, 8.062, -3.138], [4.659, 4.988, -3.138], [4.659, 3.089, -3.138], [1.553, 0.014, -3.138], [1.553, 8.062, -3.138], [1.553, 4.988, -3.138], [1.553, 3.089, -3.138], [3.106, 7.475, -2.242], [3.106, 5.576, -2.242], [3.106, 2.501, -2.242], [3.106, 0.602, -2.242], [6.212, 7.475, -2.242], [6.212, 5.576, -2.242], [6.212, 2.501, -2.242], [6.212, 0.602, -2.242], [6.212, 0.014, -0.448], [6.212, 8.062, -0.448], [6.212, 4.988, -0.448], [6.212, 3.089, -0.448], [3.106, 0.014, -0.448], [3.106, 8.062, -0.448], [3.106, 4.988, -0.448], [3.106, 3.089, -0.448], [4.659, 7.475, 0.448], [4.659, 5.576, 0.448], [4.659, 2.501, 0.448], [4.659, 0.602, 0.448], [1.553, 7.475, 0.448], [1.553, 5.576, 0.448], [1.553, 2.501, 0.448], [1.553, 0.602, 0.448], [1.553, 0.014, 2.242], [1.553, 8.062, 2.242], [1.553, 4.988, 2.242], [1.553, 3.089, 2.242], [4.659, 0.014, 2.242], [4.659, 8.062, 2.242], [4.659, 4.988, 2.242], [4.659, 3.089, 2.242], [6.212, 7.475, 3.138], [6.212, 5.576, 3.138], [6.212, 2.501, 3.138], [6.212, 0.602, 3.138], [3.106, 7.475, 3.138], [3.106, 5.576, 3.138], [3.106, 2.501, 3.138], [3.106, 0.602, 3.138], [3.106, 0.014, 4.931], [3.106, 8.062, 4.931], [3.106, 4.988, 4.931], [3.106, 3.089, 4.931], [6.212, 0.014, 4.931], [6.212, 8.062, 4.931], [6.212, 4.988, 4.931], [6.212, 3.089, 4.931], [1.548, 7.473, 5.834], [1.552, 5.576, 5.84], [1.552, 2.502, 5.82], [1.552, 0.602, 5.828], [4.664, 7.473, 5.834], [4.659, 5.576, 5.84], [4.659, 2.502, 5.82], [4.66, 0.602, 5.828], [4.66, 9.958, 7.621], [1.552, 9.958, 7.621], [1.549, 3.096, 7.603], [4.662, 3.096, 7.603], [4.663, 4.994, 7.647], [1.549, 4.994, 7.647], [4.672, 8.059, 7.63], [1.54, 8.059, 7.631], [3.106, 2.516, 8.48], [-0.0, 2.504, 8.486], [3.106, 0.62, 8.505], [3.106, 7.458, 8.494], [6.212, 0.598, 8.527], [-0.0, 7.471, 8.574], [3.106, 5.566, 8.56], [6.212, 5.579, 8.569], [3.106, 9.955, 10.288], [3.106, 3.096, 10.268], [6.212, 3.1, 10.263], [3.106, 8.092, 10.233], [-0.0, 9.939, 10.322], [-0.0, 5.004, 10.393], [3.106, 4.994, 10.393], [-0.0, 8.065, 10.41], [4.662, 2.468, 11.117], [1.55, 2.468, 11.117], [4.655, 0.571, 11.188], [1.557, 0.571, 11.188], [1.644, 7.55, 11.265], [4.567, 7.55, 11.265], [4.661, 5.638, 11.255], [1.55, 5.638, 11.254], [4.654, 9.832, 13.099], [1.558, 9.832, 13.099], [4.654, 5.856, 13.241], [1.558, 5.856, 13.241], [4.692, 2.911, 13.46], [1.52, 2.911, 13.46], [3.106, 7.88, 13.931], [6.212, 7.765, 14.722], [6.212, 1.15, 14.809], [3.106, 1.178, 14.873], [0.0, 4.523, 14.858], [3.106, 4.511, 14.895], [1.598, 9.349, 15.965], [4.614, 9.349, 15.965], [4.625, 6.238, 16.071], [1.587, 6.238, 16.071], [4.672, 2.823, 16.158], [1.541, 2.822, 16.158], [3.106, 7.82, 17.645], [3.106, 4.509, 17.613], [3.106, 1.136, 17.587], [0.0, 7.808, 17.594], [0.0, 4.532, 17.587], [0.0, 1.127, 17.56], [1.551, 9.47, 18.959], [1.564, 6.15, 18.957], [1.544, 2.822, 18.947], [4.662, 9.47, 18.958], [4.648, 6.151, 18.956], [4.668, 2.822, 18.946], [3.106, 7.834, 20.325], [3.106, 4.428, 20.338], [3.106, 1.201, 20.313], [6.212, 7.815, 20.297], [6.212, 4.445, 20.311], [6.212, 1.192, 20.262]]}}], "run_times": ["structure search with the learned potential PET-MAD, 7 runs (147 to 203 atoms): 510 to 1,024 s each on 16 vCPUs (AMD EPYC).", "r²SCAN relaxation in our DFT code, 4 runs (147 to 203 atoms): 294 to 565 s each on 16 vCPUs (AMD EPYC).", "r²SCAN single point in our DFT code (203 atoms): 1,130 s on 16 vCPUs (AMD EPYC).", "r²SCAN single point in our DFT code, 3 runs (147 to 200 atoms): 172 to 250 s each on 16 vCPUs (AMD EPYC)."]}